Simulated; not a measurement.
{"formula": "Rh8Pt2Sn", "space_group": "C2/m", "property": "Mössbauer parameters", "of": {"nucleus": "119Sn"}, "method": {"name": "r²SCAN", "program": "dft", "known_error": "In our tests its isomer shifts missed 27 measured ones by 0.12 mm/s on average, and its splittings were typically a quarter off, and too large for tin(II)."}, "notes": ["The parameters are for atoms at rest. Velocities are for the γ ray of 23.87 keV. The splitting has the sign of eQVzz, for the excited level's tabulated quadrupole moment Q of −132 mb (Stone, IAEA, INDC(NDS)-0833, 2021).", "The isomer shift is against CaSnO₃ or SnO₂, from the density at the nucleus by a straight line that is fitted to the measured shifts of 27 sites. How well it ranks similar crystals hasn't been tested.", "Spin–orbit coupling is left out, which can move the gradients at and beside Pt and Sn. In our tests it moved some heavy elements' by next to nothing, and Bi's in Bi₂Se₃ by over half."], "values": {"sites": {"Sn": {"isomer_shift_mm_per_s": 1.24, "quadrupole_splitting_mm_per_s": -0.13, "Vzz_1e21_V_per_m2": 1.52, "asymmetry": 0.62, "Vzz_axis": "along b"}}}, "structure": {"cell": {"a": 13.925, "b": 3.877, "c": 6.117, "beta": 105.19}, "sites": [["Rh", "4i", 0.0905, 0, 0.4561], ["Rh", "4i", 0.183, 0, 0.9128], ["Rh", "4i", 0.362, 0, 0.8154], ["Rh", "4i", 0.4554, 0, 0.279], ["Pt", "4i", 0.2751, 0, 0.3616], ["Sn", "2a", 0, 0, 0]], "relaxed_in": "r²SCAN", "starting_structure": "a calculated one from the Alexandria database"}, "ground_state": {"method": "r²SCAN", "program": "dft", "energy_above_hull_meV_per_atom": 34, "magnetic_order": "none"}, "notes_on_the_results": {"notes": ["By Löwdin's projections, Sn's valence shell holds 1.27 s and 2.74 p electrons, of which the p orbital along the axis of Vzz holds 0.89 electrons, and the two across it 0.92 each on average. These counts move charge from anions to cations, so they compare only between sites with like neighbours, and to about 0.03 electron. In our tests an imbalance of under 0.2 electron followed the gradient poorly. In a few test crystals an s electron was worth about +3.6 mm/s of shift, and a p electron −0.4."]}, "run_times": {"this_property": ["r²SCAN single point with electric field gradients, 2 runs (11 atoms): 24 s (600 k-points) and 44 s (1,280 k-points) on 16 vCPUs (Intel Xeon).", "r²SCAN single point (11 atoms, 600 k-points): 35 s on 16 vCPUs (Intel Xeon).", "Together these used 27 vCPU-minutes."]}}